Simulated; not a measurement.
{"formula": "LiMg2RuH7", "space_group": "P6_3/mmc", "property": "phonon spectrum", "method": {"name": "harmonic phonons by finite displacements in r²SCAN", "program": "Our DFT code for the forces and phonopy 4.13 for the interpolation, with our own scripts for the force constants and sums", "known_error": "In our tests of r²SCAN, 11 of 136 crystals with a measured structure had an imaginary mode, and in 7 crystals whose lowest mode was at 20i to 73i cm⁻¹, VASP's lay within 9 cm⁻¹ of it."}, "notes": ["The force constants are from frozen waves at 4 distinct wavevectors, on a superlattice that is at least 9 Å across.", "The LO–TO splitting is from Born charges and ε∞ found by perturbation theory in our DFT code with r²SCAN.", "The zone's boundary is listed only where a wave doubles the cell.", "The dispersion's lines are in the reciprocal axes of the conventional cell, and run from Γ up to the wave that doubles the primitive cell. A point with * is interpolated, which is least sure for the lowest branches, and can make a real mode imaginary. At ζ = 0 the longitudinal modes have their shift for that direction. On a superlattice under 10 Å across, a low mode with * can be off by half or more, as one was in our test of HfVGe.", "A negative frequency is an imaginary one.", "The remaining notes are on the crystal's structure and ground state.", "The gap in r²SCAN is typically 20 to 30% too narrow, by our tests."], "caution": "Some of these results are doubtful; see the notes after them.", "values": {"has_imaginary_modes": true, "most_imaginary_frequency_cm-1": -102, "most_imaginary_at": "Γ", "highest_frequency_cm-1": 1973, "optical_frequencies_at_gamma_cm-1": [-102, -100, 80, 80, 130, 130, 136, 136, 141, 198, 198, 202, 202, 216, 227, 227, 230, 230, 230, 296, 321, 353, 353, 377, 377, 425, 452, 556, 556, 564, 564, 700, 700, 816, 816, 817, 817, 841, 841, 845, 845, 850, 850, 852, 852, 885, 890, 932, 933, 1587, 1679, 1699, 1699, 1704, 1704, 1791, 1807, 1931, 1931, 1932, 1932, 1972, 1973], "frequencies_at_zone_boundary_cm-1": {"A": [-101, -101, 53, 53, 53, 53, 92, 92, 133, 133, 133, 133, 200, 200, 200, 200, 229, 229, 229, 229, 239, 239, 311, 311, 365, 365, 365, 365, 464, 464, 560, 560, 560, 560, 700, 700, 816, 816, 816, 816, 843, 843, 843, 843, 851, 851, 851, 851, 888, 888, 933, 933, 1679, 1679, 1702, 1702, 1702, 1702, 1807, 1807, 1932, 1932, 1932, 1932, 1972, 1972], "M": [-52, 63, 93, 111, 128, 134, 147, 150, 167, 170, 176, 184, 195, 214, 234, 238, 242, 244, 274, 282, 287, 294, 318, 336, 424, 447, 448, 449, 502, 509, 563, 567, 569, 633, 720, 722, 797, 799, 809, 817, 817, 819, 824, 828, 830, 832, 832, 836, 866, 872, 902, 904, 1592, 1598, 1692, 1697, 1697, 1701, 1785, 1789, 1934, 1934, 1945, 1945, 1971, 1971], "L": [25, 25, 95, 95, 137, 137, 147, 147, 173, 173, 175, 175, 212, 212, 231, 231, 242, 242, 284, 284, 286, 286, 331, 331, 431, 431, 447, 447, 504, 504, 566, 566, 605, 605, 721, 721, 798, 798, 813, 813, 819, 819, 827, 827, 829, 829, 834, 834, 868, 868, 903, 903, 1595, 1595, 1695, 1695, 1699, 1699, 1787, 1787, 1934, 1934, 1945, 1945, 1971, 1971]}, "dispersion_cm-1": {"(ζ, 0, 0)": {"ζ = 0": [-102, -100, 0, 0, 0, 80, 80, 130, 136, 136, 141, 166, 198, 198, 202, 216, 227, 227, 230, 230, 230, 296, 321, 322, 353, 353, 377, 377, 425, 452, 556, 564, 564, 612, 700, 700, 816, 816, 817, 821, 841, 841, 845, 845, 850, 850, 852, 857, 885, 890, 932, 933, 1587, 1679, 1699, 1699, 1704, 1748, 1791, 1807, 1931, 1931, 1932, 1932, 1972, 1973], "ζ = 1/4*": [73, 73, 87, 110, 116, 119, 126, 134, 139, 157, 177, 182, 198, 207, 209, 212, 228, 229, 239, 240, 267, 301, 308, 332, 387, 396, 423, 426, 444, 452, 553, 573, 574, 624, 709, 710, 815, 818, 819, 825, 826, 830, 830, 833, 836, 840, 845, 848, 878, 879, 916, 918, 1589, 1626, 1696, 1701, 1729, 1738, 1758, 1773, 1932, 1933, 1952, 1957, 1964, 1964], "ζ = 1/2": [-52, 63, 93, 111, 128, 134, 147, 150, 167, 170, 176, 184, 195, 214, 234, 238, 242, 244, 274, 282, 287, 294, 318, 336, 424, 447, 448, 449, 502, 509, 563, 567, 569, 633, 720, 722, 797, 799, 809, 817, 817, 819, 824, 828, 830, 832, 832, 836, 866, 872, 902, 904, 1592, 1598, 1692, 1697, 1697, 1701, 1785, 1789, 1934, 1934, 1945, 1945, 1971, 1971]}, "(ζ, ζ, 0)": {"ζ = 0": [-102, -100, 0, 0, 0, 80, 80, 130, 136, 136, 141, 166, 198, 198, 202, 216, 227, 227, 230, 230, 230, 296, 321, 322, 353, 353, 377, 377, 425, 452, 556, 564, 564, 612, 700, 700, 816, 816, 817, 821, 841, 841, 845, 845, 850, 850, 852, 857, 885, 890, 932, 933, 1587, 1679, 1699, 1699, 1704, 1748, 1791, 1807, 1931, 1931, 1932, 1932, 1972, 1973], "ζ = 1/3*": [75, 75, 95, 124, 136, 136, 165, 166, 166, 166, 182, 182, 192, 192, 231, 231, 261, 261, 275, 279, 330, 330, 345, 359, 424, 448, 463, 463, 467, 467, 562, 579, 594, 594, 722, 725, 810, 810, 813, 813, 818, 818, 819, 819, 832, 832, 839, 839, 855, 864, 889, 892, 1594, 1594, 1695, 1701, 1732, 1732, 1735, 1735, 1945, 1945, 1957, 1957, 1958, 1958], "ζ = 1/2": [-52, 63, 93, 111, 128, 134, 147, 150, 167, 170, 176, 184, 195, 214, 234, 238, 242, 244, 274, 282, 287, 294, 318, 336, 424, 447, 448, 449, 502, 509, 563, 567, 569, 633, 720, 722, 797, 799, 809, 817, 817, 819, 824, 828, 830, 832, 832, 836, 866, 872, 902, 904, 1592, 1598, 1692, 1697, 1697, 1701, 1785, 1789, 1934, 1934, 1945, 1945, 1971, 1971]}, "(0, 0, ζ)": {"ζ = 0": [-102, -100, 0, 0, 0, 80, 80, 130, 130, 136, 136, 141, 198, 198, 202, 202, 216, 227, 227, 230, 230, 261, 296, 321, 353, 353, 377, 377, 452, 474, 556, 556, 564, 564, 700, 700, 816, 816, 817, 817, 841, 841, 845, 845, 850, 850, 852, 852, 885, 890, 932, 934, 1679, 1679, 1699, 1699, 1704, 1704, 1807, 1808, 1931, 1931, 1932, 1932, 1972, 1973], "ζ = 1/4*": [-102, -100, 28, 28, 48, 73, 73, 127, 131, 131, 135, 135, 199, 199, 202, 202, 224, 228, 228, 229, 229, 253, 301, 318, 356, 356, 374, 374, 456, 471, 557, 557, 563, 563, 700, 700, 816, 816, 817, 817, 841, 841, 844, 844, 850, 850, 852, 852, 886, 889, 932, 933, 1679, 1679, 1700, 1700, 1704, 1704, 1807, 1808, 1931, 1931, 1932, 1932, 1972, 1973], "ζ = 1/2": [-101, -101, 53, 53, 53, 53, 92, 92, 133, 133, 133, 133, 200, 200, 200, 200, 229, 229, 229, 229, 239, 239, 311, 311, 365, 365, 365, 365, 464, 464, 560, 560, 560, 560, 700, 700, 816, 816, 816, 816, 843, 843, 843, 843, 851, 851, 851, 851, 888, 888, 933, 933, 1679, 1679, 1702, 1702, 1702, 1702, 1807, 1807, 1932, 1932, 1932, 1932, 1972, 1972]}}, "density_of_states": {"bin_width_cm-1": 100, "percent_of_modes": [5, 15, 13, 5, 8, 5, 1, 3, 22, 2, 0, 0, 0, 0, 0, 2, 4, 6, 0, 9], "percent_imaginary": 0.2}, "mean_frequency_cm-1": null, "zero_point_energy_meV_per_atom": null, "vibrational_entropy_J_per_K_mol_atoms": null, "isochoric_heat_capacity_J_per_K_mol_atoms": null}, "structure": {"cell": {"a": 4.676, "c": 10.605}, "sites": [["Li", "2b", 0, 0, 0.25], ["Mg", "4f", "1/3", "2/3", 0.0755], ["Ru", "2a", 0, 0, 0], ["H", "2c", "1/3", "2/3", 0.25], ["H", "12k", 0.1658, 0.3316, 0.5951]], "relaxed_in": "r²SCAN", "starting_structure": "a measured one, of the deuterated compound, from the Crystallography Open Database"}, "ground_state": {"method": "r²SCAN", "program": "our DFT code", "energy_above_hull_meV_per_atom": 0, "magnetic_order": "none"}, "notes_on_the_results": {"notes": ["There are imaginary modes at 3 of the 4 wavevectors that were calculated. The lowest calculated mode is 102i cm⁻¹ at Γ. It has 100% of its kinetic energy on H, and moves the atoms mostly perpendicular to c. H moves furthest. So the crystal would distort at 0 K, unless zero-point motion prevents it. Heat can make such a structure stable, which harmonic phonons can't show.", "The optical frequencies at Γ are without the shift of the longitudinal modes, which takes none above the highest.", "The sums over the modes don't count as values, since they need every mode to be real. With every imaginary mode, which is 0.2% of all, taken as a real one of the same size, the sums over the zone give a mean frequency of 754 cm⁻¹, a zero-point energy of 140.2 meV per atom, and at 298 K an entropy of 13.1 and a heat capacity of 12.9 J/(K·mol of atoms). The lowest gap in the spectrum runs from 509 to 552 cm⁻¹."]}, "run_times": {"this_property": ["Our DFT code, r²SCAN single point (22 atoms, 144 k-points): 9 s on 4 vCPUs (AMD EPYC).", "Our DFT code, r²SCAN single point, 38 runs: from 7 s (22 atoms, 144 k-points) to 23 s (44 atoms, 72 k-points) on 16 vCPUs (AMD EPYC), summing to 9.7 min.", "Our DFT code, r²SCAN DFPT permittivity and Born charges with their ground state (22 atoms, 75 k-points, further k-points of its own for the field's response): 11 s on 16 vCPUs (AMD EPYC).", "phonopy, phonon spectrum and thermal properties from given force constants (22 atoms): 5 s on 4 vCPUs (AMD EPYC).", "phonopy, phonon density of states from given force constants (22 atoms): 3 s on 4 vCPUs (AMD EPYC).", "phonopy, phonon dispersion from given force constants (22 atoms): 2 s on 4 vCPUs (AMD EPYC).", "Together these used 2.7 vCPU-hours."]}}